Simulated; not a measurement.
{"formula": "La6BiSb3Te2", "space_group": "C2/m", "property": "Bader charges", "method": {"name": "r²SCAN+rVV10, with Bader's analysis of the density", "program": "our DFT code", "known_error": "In our tests on over 100 crystals, our DFT code's and VASP's mean charges of an element differed by 0.01 e in the median, and by about 0.3 e at most, in perchlorates, where our DFT code's match a calculation with all the electrons."}, "notes": ["A Bader charge is not an oxidation state: in a salt it's usually smaller, and in an alloy it also counts how the atoms share the space.", "Our own script averages the atoms' charges, and gives any maximum of the density on a bond between two like atoms of a non-metal or metalloid to those atoms.", "Electrons between the atoms, as in an electride, count as an atom's unless the density has a maximum there.", "The values leave out spin–orbit coupling."], "structure": {"cell": {"a": 20.115, "b": 4.617, "c": 9.22, "beta": 103.33}, "sites": [["La", "4i", 0.1643, 0, 0.588], ["La", "4i", 0.1675, 0, 0.0779], ["La", "4i", 0.4983, 0, 0.2521], ["Bi", "2a", 0, 0, 0], ["Sb", "2c", 0, 0, 0.5], ["Sb", "4i", 0.3327, 0, 0.1674], ["Te", "4i", 0.3326, 0, 0.6655]], "relaxed_in": "r²SCAN+rVV10", "starting_structure": "a calculated one from the Alexandria database"}, "values": {"mean_charges_e": {"La": 1.56, "Bi": -1.58, "Sb": -1.68, "Te": -1.38}, "mean_basin_volumes_Å3": {"La": 24.7, "Bi": 46.3, "Sb": 44.6, "Te": 44.2}}, "ground_state": {"method": "r²SCAN+rVV10", "program": "our DFT code", "energy_above_hull_meV_per_atom": 2, "magnetic_order": "none"}, "run_times": {"this_property": ["Our DFT code, r²SCAN+rVV10 single point with Bader charges (12 atoms, 240 k-points): 33 s on 16 vCPUs (AMD EPYC)."]}}